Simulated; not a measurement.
{"formula": "Ba2Sc2O5", "space_group": "C2/c", "property": "surface energy and band edges", "of": {"face": "(0 0 1)", "termination": "half a plane of O, with Ba at 0.49 Å beneath it as cut"}, "method": {"name": "r²SCAN on a slab", "program": "dft"}, "notes": ["The cut leaves half of one plane on each side, and a face that ends in a whole plane can have very different values.", "The cut breaks 12.9 Ba–O (2.66 to 3.02 Å) and 2.6 Sc–O (1.97 Å) bonds per nm², besides 5.1 Ba–O (3.59 Å) contacts, for the two new faces together.", "The slab is bare and stoichiometric. A learned potential (PET-OMat) chose its cut and starting positions, from which r²SCAN relaxed it, with its middle held.", "The remaining notes are on the crystal's structure and ground state.", "The gap in r²SCAN is typically 20 to 30% too narrow, by our tests."], "caution": "Some of these results are doubtful; see the notes after them.", "values": {"surface_energy_J_per_m2": null, "ionisation_energy_eV": null, "electron_affinity_eV": null}, "structure": {"cell": {"a": 9.441, "b": 8.231, "c": 8.165, "beta": 91.52}, "sites": [["Ba", "8f", 0.2419, 0.4498, 0.3106], ["Sc", "8f", 0.0325, 0.2365, 0.0173], ["O", "4a", 0, 0, 0], ["O", "4c", 0.25, 0.25, 0], ["O", "4e", 0, 0.2841, 0.25], ["O", "8f", 0.1217, 0.3466, 0.5947]], "relaxed_in": "r²SCAN", "starting_structure": "a calculated one from the Materials Project", "slab": {"atoms": 108, "thickness_A": 24.5, "surface_cell": {"a": 8.23, "b": 9.44, "gamma": 90.0}}}, "ground_state": {"method": "r²SCAN", "program": "dft", "energy_above_hull_meV_per_atom": 145, "magnetic_order": "none"}, "notes_on_the_results": {"notes": ["More than 3.5 Å below the face, neighbouring atoms move 2.0 Å against each other as the slab relaxes, so it may no longer be a piece of this crystal. So its figures are unreliable, and none is given as a value.", "The remaining notes are on the crystal's structure and ground state.", "Another structure of this formula, one from the Materials Project in space group Pbam, lies 127 meV per atom below the crystal."], "on_the_method": {"known_error": "None applies, since it gives no value."}}, "run_times": {"this_property": ["The learned potential PET-OMat, first guess at the structure, which DFT may not use (18 atoms): 8 s on 4 vCPUs (AMD EPYC).", "The learned potential PET-OMat, screening and relaxations of candidate slabs, 3 runs (at most 128 atoms): from 2.4 min (1 face) to 13 min (13 faces) on 16 vCPUs (AMD EPYC), summing to 20 min.", "r²SCAN single point, 16 runs: from 8 s (36 atoms, 3×3×3 k-mesh) to 8.1 min (108 atoms, 45 k-points, cell with vacuum) on 16 vCPUs, summing to 29 min.", "r²SCAN single point (18 atoms, 48 k-points): 16 s on 4 vCPUs (Intel Xeon).", "r²SCAN relaxation in a fixed cell, 6 runs (cell with vacuum): from 29 s (72 atoms, 4 k-points, 7 steps) to 2.2 min (108 atoms, 4 k-points, 27 steps) on 16 vCPUs, summing to 6.5 min.", "r²SCAN single point with band energies, 3 runs (108 atoms, cell with vacuum): from 89 s (9 k-points, bands at 14 k-points) to 1.7 min (6 k-points, bands at 14 k-points) on 16 vCPUs (AMD EPYC), summing to 4.8 min.", "r²SCAN single point with band energies, 2 runs (18 atoms, bands at 1 k-point): 8 s (18 k-points) and 9 s (30 k-points) on 4 vCPUs (Intel Xeon).", "HSE06 single point, 3 runs: from 24 s (18 atoms, 18 k-points) to 47 s (72 atoms, 2 k-points, cell with vacuum) on 16 vCPUs, summing to 1.8 min.", "Together these used 17 vCPU-hours.", "These runs were for 5 cuts of its faces together."]}}